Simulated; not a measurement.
{"formula": "KLi2BiCl6", "space_group": "R-3", "property": "orbital make-up of the electronic states", "method": {"name": "r²SCAN+rVV10, with Löwdin's projections of the states", "program": "our DFT code", "known_error": "In our tests on 61 crystals, our DFT code and VASP agreed within 0.05 eV on a centre and 1 point on a share nine times in ten, but another choice of orbitals often changes a share by 10 to 60% of itself, and typically moves a centre by 0.1 eV, or by 0.3 for an early metal's d and 0.7 for a metal's p."}, "notes": ["Our DFT code projects the states on free atoms' orbitals, made orthogonal by Löwdin's method, and our own script averages over energy, so counts and shares are approximate.", "A shell's centre is the mean energy of the middle 80% of its filled states, over all its element's atoms, and its marks are the means around their 10% and 90% points. Its count includes its share of the bonds, so a formally empty shell has one too.", "Energies are from the valence-band top, and states are counted down to −17 eV. A shell may have gaps between its marks, so its centre is a mean and needn't be a level. Weight in a distant band can pull a mark far out, and the centre too.", "The shares of the highest filled and the lowest empty state are means over any states that are degenerate with them. Those within 0.3 eV can differ, since a flatter band nearby can outweigh that state.", "The rest of the states lies in shells that aren't named, such as most elements' outer s, or in no orbital, as between the atoms. Most metals' empty p shells aren't projected on, so their neighbours' counts and shares take in part of that weight.", "These states are calculated without spin–orbit coupling, which would split Bi 6p.", "The remaining notes are on the crystal's structure and ground state.", "Without spin–orbit coupling, the gap in r²SCAN+rVV10 of a compound of Pb, Bi or Po can be far wider than the real one, as it is in PbTe and Bi₂Te₃.", "With spin–orbit coupling a gap in r²SCAN+rVV10 is usually too narrow, so it needn't be nearer the real one than the gap without."], "structure": {"cell": {"a": 6.572, "c": 22.239}, "sites": [["K", "3a", 0, 0, 0], ["Li", "6c", 0, 0, 0.1719], ["Bi", "3b", 0, 0, 0.5], ["Cl", "18f", -0.0007, 0.348, 0.5654]], "relaxed_in": "r²SCAN+rVV10", "starting_structure": "a calculated one from the Alexandria database"}, "values": {"filled_shells": {"K 3p": {"electrons_per_atom": 6.0, "centre_eV": -11.66, "lower_mark_eV": -11.7, "upper_mark_eV": -11.6}, "Bi 6s": {"electrons_per_atom": 2.0, "centre_eV": -8.61, "lower_mark_eV": -12.6, "upper_mark_eV": -0.9}, "Bi 6p": {"electrons_per_atom": 1.8, "centre_eV": null, "lower_mark_eV": null, "upper_mark_eV": -2.7}, "Cl 3p": {"electrons_per_atom": 5.6, "centre_eV": -1.63, "lower_mark_eV": -3.1, "upper_mark_eV": -0.7}}, "shares_within_0.3_eV_of_the_valence_band_top_percent": {"Cl 3p": 84, "Bi 6s": 15, "the rest": 1}, "shares_within_0.3_eV_of_the_conduction_band_bottom_percent": {"Bi 6p": 65, "Cl 3p": 24, "the rest": 12}, "shares_of_the_highest_filled_state_percent": {"Cl 3p": 85, "Bi 6s": 14, "the rest": 1}, "shares_of_the_lowest_empty_state_percent": {"Bi 6p": 62, "Cl 3p": 21, "the rest": 17}}, "ground_state": {"method": "r²SCAN+rVV10", "program": "our DFT code", "energy_above_hull_meV_per_atom": 33, "magnetic_order": "none"}, "notes_on_the_results": {"notes": ["Part of Bi 6p lies far down, among the s bands, which pull its lower mark down to −14.0 eV, and can pull its centre too, which comes out at −4.51 eV, so neither is given as a value.", "The highest energy at which K 3p holds most of the states is −11.60 eV, and the next band begins 2.40 eV above that."]}, "run_times": {"this_property": ["Our DFT code, r²SCAN+rVV10 single point with density of states (10 atoms, 5×5×5 k-mesh, 10×10×10 k-mesh for the density of states): 20 s on 16 vCPUs (Intel Xeon)."]}}